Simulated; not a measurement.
{"material": "amorphous SrO on Ge", "family": "amorphous insulators on silicon, germanium and other cubic channels", "design": {"channel": "Ge", "host": "Sr", "guest": null, "share": 0.2, "nitrogen": 0}, "what": "one periodic stack of amorphous SrO and Ge(001), with two interfaces", "formula": "Sr61Ge88O77", "method": "A stack is periodic, with two abrupt interfaces on Ge(001), and has no native oxide, interlayer, hydrogen or fixed charge. The insulator has just enough extra anions to take the electrons of the faces' cut bonds. The insulator was melted and quenched between the faces by the learned potential PET-MAD, with every mass set to 25 u, under restraints that keep the channel whole, its back bonds free of anions, the anions apart and the film unpolarised. Then r²SCAN relaxed it for up to about eight steps at one k-point, with the channel's inner planes held, and lined up the two sides by the potentials at their atoms. The insulator's edges are medians over 6 cells of the glass alone, which PET-MAD quenched and r²SCAN relaxed. They are from PBE0 with 1/ε∞ of exact exchange, in one snapshot of PET-MAD's zero-point and 300 K vibrations. The channel's edges are HSE06's at r²SCAN's lattice, with the valence edge raised as spin–orbit coupling raises r²SCAN's. The code is our DFT code, but for the channel's lattice and spin–orbit shift and the glass's ε∞, which are VASP's.", "check_against_measurements": {"summary": "This method failed its check, against internal photoemission from one group on 12 channels and photoemission from seven groups on silicon. Between channels, a change in the insulator's conduction edge over the channel's valence edge was 0.68 eV off (root mean square), where 0.5 was allowed and predicting no change gives 0.70. A change of insulator was 0.69 eV off for electrons, against 0.64, and 0.87 for holes, against 0.92. Without silica, both were about twice as far off as predicting no change. Against internal photoemission, the conduction edges of insulators other than silica lay 0.5 eV too low on silicon, on average, and 0.5 eV too high on germanium. Barriers for holes were 0.7 eV too high on average, and Al₂O₃'s and HfO₂'s on silicon 0.9 to 2.3 eV too high. Nine of the alloy channels weren't compared, SiGe among them. The channel's gap, which the barrier for electrons subtracts, is unchecked, as are the density, the permittivity and the bonds.", "properties": {}}, "caveats": ["The potential feels no long-range field, and it sets where the ions near the interface end up, and so the interface's dipole. Melting eight pairs again in r²SCAN moved their mean barriers by up to 0.7 eV, and the standard errors leave that out.", "A stack has a gap if r²SCAN gives it over 0.3 eV at its one k-point. The others are averaged in, and the mean is unsound if they are the majority.", "By our own rule, a cell is partly crystallised if its cations' strongest Bragg peak is over half a perfect crystal's. Glassy ones have 0.15 to 0.4 of it, and some lie between.", "The hybrid's gaps of these glasses can miss those of real films by about 2 eV either way. Silica's is 9.9 eV against a measured 8.9 (Afanas'ev and Stesmans, 2000)."], "this_stack": {"electron_barrier_ev": 1.475, "hole_barrier_ev": 2.032, "r2scan_gap_at_one_k_point_ev": 0.845}, "mean_of_all_stacks": {"electron_barrier_ev": 1.593, "hole_barrier_ev": 1.914, "percent_with_a_gap": 100.0}, "partly_crystallised": false, "strongest_bragg_peak_of_the_cations": 0.457, "mean_atom_of_the_channel_faces": {"bonds_to_insulator_anions": 2.0, "bonds_to_insulator_cations": 0.0, "bonds_along_the_face": 0.0, "share_with_under_four_bonds": 0.0}, "largest_force_left_ev_angstrom": 0.134, "quench_ps": 13.8, "structure_from_learned_potential": {"lattice_angstrom": [[11.361, 0.0, 0.0], [0.0, 11.361, 0.0], [0.0, 0.0, 36.947]], "sites_fractional": [["Ge", 0.9843, 0.9793, 0.3831], ["Ge", 0.2637, 0.2685, 0.3851], ["Ge", 0.0206, 0.518, 0.3899], ["Ge", 0.2403, 0.7346, 0.3825], ["Ge", 0.5316, 0.0128, 0.3928], ["Ge", 0.7346, 0.231, 0.3852], ["Ge", 0.4885, 0.4818, 0.3825], ["Ge", 0.77, 0.7738, 0.393], ["Ge", 0.1222, 0.3778, 0.3475], ["Ge", 0.3801, 0.1183, 0.3509], ["Ge", 0.1243, 0.8709, 0.3452], ["Ge", 0.3784, 0.6227, 0.3452], ["Ge", 0.6275, 0.3699, 0.346], ["Ge", 0.8718, 0.1204, 0.3464], ["Ge", 0.6327, 0.8764, 0.3503], ["Ge", 0.8743, 0.6282, 0.3518], ["Ge", 0.9987, 0.2496, 0.3091], ["Ge", 0.2524, 0.0008, 0.3094], ["Ge", 0.9964, 0.7458, 0.3086], ["Ge", 0.2488, 0.4997, 0.3077], ["Ge", 0.4982, 0.2458, 0.3089], ["Ge", 0.7485, 0.9982, 0.3079], ["Ge", 0.5041, 0.7537, 0.3096], ["Ge", 0.7531, 0.5022, 0.3102], ["Ge", 0.125, 0.125, 0.269], ["Ge", 0.375, 0.375, 0.269], ["Ge", 0.125, 0.625, 0.269], ["Ge", 0.375, 0.875, 0.269], ["Ge", 0.625, 0.125, 0.269], ["Ge", 0.875, 0.375, 0.269], ["Ge", 0.625, 0.625, 0.269], ["Ge", 0.875, 0.875, 0.269], ["Ge", 0.0, 0.0, 0.2306], ["Ge", 0.25, 0.25, 0.2306], ["Ge", 0.0, 0.5, 0.2306], ["Ge", 0.25, 0.75, 0.2306], ["Ge", 0.5, 0.0, 0.2306], ["Ge", 0.75, 0.25, 0.2306], ["Ge", 0.5, 0.5, 0.2306], ["Ge", 0.75, 0.75, 0.2306], ["Ge", 0.125, 0.375, 0.1922], ["Ge", 0.375, 0.125, 0.1922], ["Ge", 0.125, 0.875, 0.1922], ["Ge", 0.375, 0.625, 0.1922], ["Ge", 0.625, 0.375, 0.1922], ["Ge", 0.875, 0.125, 0.1922], ["Ge", 0.625, 0.875, 0.1922], ["Ge", 0.875, 0.625, 0.1922], ["Ge", 0.0, 0.25, 0.1537], ["Ge", 0.25, 0.0, 0.1537], ["Ge", 0.0, 0.75, 0.1537], ["Ge", 0.25, 0.5, 0.1537], ["Ge", 0.5, 0.25, 0.1537], ["Ge", 0.75, 0.0, 0.1537], ["Ge", 0.5, 0.75, 0.1537], ["Ge", 0.75, 0.5, 0.1537], ["Ge", 0.125, 0.125, 0.1153], ["Ge", 0.375, 0.375, 0.1153], ["Ge", 0.125, 0.625, 0.1153], ["Ge", 0.375, 0.875, 0.1153], ["Ge", 0.625, 0.125, 0.1153], ["Ge", 0.875, 0.375, 0.1153], ["Ge", 0.625, 0.625, 0.1153], ["Ge", 0.875, 0.875, 0.1153], ["Ge", 0.0011, 0.9983, 0.0754], ["Ge", 0.2516, 0.2506, 0.0744], ["Ge", 0.0027, 0.5, 0.0765], ["Ge", 0.2478, 0.752, 0.0767], ["Ge", 0.5024, 0.9988, 0.0759], ["Ge", 0.7493, 0.2483, 0.0777], ["Ge", 0.4968, 0.5016, 0.0758], ["Ge", 0.7487, 0.7535, 0.0749], ["Ge", 0.1268, 0.3799, 0.0358], ["Ge", 0.3809, 0.1228, 0.0365], ["Ge", 0.1262, 0.8736, 0.0364], ["Ge", 0.3729, 0.6313, 0.0378], ["Ge", 0.62, 0.368, 0.0399], ["Ge", 0.8727, 0.1249, 0.0388], ["Ge", 0.6221, 0.876, 0.0345], ["Ge", 0.8815, 0.6294, 0.0386], ["Ge", 0.9764, 0.2673, 0.0008], ["Ge", 0.27, 0.9816, 0.9991], ["Ge", 0.0192, 0.7334, 0.9965], ["Ge", 0.2347, 0.5302, 0.9975], ["Ge", 0.5245, 0.2294, 0.997], ["Ge", 0.7363, 0.0221, 0.9977], ["Ge", 0.4746, 0.7671, 0.9963], ["Ge", 0.7646, 0.4814, 0.0073], ["Sr", 0.0894, 0.6218, 0.7946], ["O", 0.7508, 0.671, 0.724], ["O", 0.8787, 0.266, 0.8797], ["O", 0.4957, 0.7601, 0.5251], ["Sr", 0.9756, 0.7115, 0.7069], ["Sr", 0.1621, 0.6522, 0.4652], ["O", 0.5913, 0.7694, 0.807], ["O", 0.5733, 0.4604, 0.7757], ["Sr", 0.654, 0.2595, 0.6387], ["O", 0.9638, 0.7863, 0.9555], ["Sr", 0.8044, 0.7931, 0.7777], ["O", 0.2273, 0.0308, 0.7162], ["Sr", 0.5141, 0.4962, 0.9382], ["O", 0.4126, 0.2413, 0.8205], ["O", 0.644, 0.0961, 0.537], ["O", 0.4372, 0.2316, 0.6608], ["Sr", 0.4256, 0.5493, 0.5425], ["O", 0.0381, 0.8159, 0.7689], ["O", 0.1876, 0.9455, 0.4953], ["O", 0.4623, 0.826, 0.7138], ["Sr", 0.8349, 0.5946, 0.4719], ["Sr", 0.7366, 0.7492, 0.9488], ["Sr", 0.9158, 0.1105, 0.6525], ["Sr", 0.3406, 0.4248, 0.7989], ["Sr", 0.7439, 0.3941, 0.5551], ["Sr", 0.9226, 0.4309, 0.8399], ["Sr", 0.9736, 0.7253, 0.8863], ["O", 0.0196, 0.508, 0.7346], ["O", 0.3297, 0.6212, 0.5967], ["O", 0.7937, 0.0056, 0.7758], ["O", 0.1345, 0.6266, 0.3989], ["O", 0.6489, 0.1114, 0.8545], ["O", 0.4581, 0.5306, 0.6855], ["O", 0.2569, 0.3016, 0.8955], ["O", 0.8062, 0.5825, 0.5379], ["Sr", 0.9832, 0.9347, 0.4739], ["O", 0.5235, 0.7083, 0.9557], ["O", 0.8547, 0.6062, 0.8102], ["Sr", 0.1261, 0.9187, 0.8253], ["O", 0.5281, 0.5245, 0.4256], ["Sr", 0.2722, 0.014, 0.4395], ["O", 0.6303, 0.1303, 0.4079], ["O", 0.1752, 0.711, 0.8515], ["O", 0.3089, 0.632, 0.7729], ["O", 0.6912, 0.0474, 0.6469], ["Sr", 0.3292, 0.1218, 0.6139], ["Sr", 0.4495, 0.2376, 0.8821], ["O", 0.3742, 0.8781, 0.9823], ["O", 0.5716, 0.3968, 0.5928], ["Sr", 0.8368, 0.0786, 0.5562], ["Sr", 0.8101, 0.8325, 0.6407], ["Sr", 0.3169, 0.1269, 0.7746], ["O", 0.2769, 0.3309, 0.7425], ["O", 0.5979, 0.3635, 0.5054], ["O", 0.1896, 0.7175, 0.6828], ["O", 0.6416, 0.1374, 0.9795], ["O", 0.0542, 0.0429, 0.4207], ["Sr", 0.6936, 0.1978, 0.4755], ["O", 0.777, 0.6522, 0.8963], ["Sr", 0.0015, 0.2488, 0.4443], ["Sr", 0.5333, 0.6628, 0.7472], ["O", 0.3806, 0.3707, 0.3955], ["Sr", 0.1589, 0.9162, 0.6516], ["O", 0.5653, 0.4259, 0.8764], ["O", 0.8645, 0.2555, 0.6001], ["O", 0.3877, 0.9315, 0.6347], ["Sr", 0.2343, 0.1233, 0.5254], ["O", 0.5491, 0.1404, 0.7474], ["Sr", 0.5728, 0.9914, 0.8004], ["Sr", 0.7414, 0.1415, 0.9102], ["Sr", 0.297, 0.8249, 0.5633], ["O", 0.9606, 0.9196, 0.6803], ["Sr", 0.2725, 0.8326, 0.7392], ["O", 0.1542, 0.4148, 0.6516], ["O", 0.019, 0.2154, 0.9585], ["O", 0.9077, 0.1374, 0.4959], ["Sr", 0.6848, 0.5761, 0.6665], ["Sr", 0.4829, 0.7078, 0.4543], ["O", 0.884, 0.8796, 0.4071], ["Sr", 0.2042, 0.5152, 0.8897], ["Sr", 0.0554, 0.3102, 0.7654], ["O", 0.2956, 0.482, 0.9567], ["O", 0.1228, 0.6265, 0.981], ["O", 0.1268, 0.4124, 0.8221], ["O", 0.334, 0.9297, 0.8017], ["Sr", 0.1082, 0.2255, 0.8601], ["O", 0.8689, 0.3774, 0.9875], ["O", 0.9771, 0.2111, 0.7081], ["Sr", 0.8658, 0.1053, 0.8286], ["Sr", 0.4111, 0.3702, 0.4623], ["Sr", 0.2047, 0.221, 0.6878], ["O", 0.9939, 0.4805, 0.4356], ["O", 0.2124, 0.0461, 0.9606], ["Sr", 0.4935, 0.0193, 0.6918], ["Sr", 0.9551, 0.7376, 0.554], ["Sr", 0.787, 0.4868, 0.756], ["O", 0.6209, 0.7435, 0.6262], ["O", 0.2176, 0.2385, 0.4294], ["Sr", 0.8523, 0.4439, 0.9225], ["O", 0.3346, 0.5569, 0.4867], ["Sr", 0.2411, 0.2624, 0.9561], ["Sr", 0.6664, 0.6085, 0.8444], ["O", 0.7262, 0.3665, 0.6928], ["O", 0.4895, 0.9514, 0.4345], ["Sr", 0.2439, 0.5284, 0.7122], ["O", 0.0896, 0.1208, 0.8002], ["Sr", 0.0186, 0.0116, 0.7397], ["O", 0.7079, 0.5345, 0.9666], ["O", 0.2846, 0.2897, 0.5724], ["Sr", 0.1295, 0.6252, 0.6266], ["O", 0.01, 0.5216, 0.8937], ["O", 0.3892, 0.0232, 0.5594], ["O", 0.4705, 0.2823, 0.9557], ["O", 0.834, 0.2984, 0.7893], ["O", 0.2891, 0.785, 0.4249], ["Sr", 0.3849, 0.427, 0.627], ["Sr", 0.0125, 0.0004, 0.9389], ["Sr", 0.9465, 0.4161, 0.6786], ["O", 0.9826, 0.7293, 0.4906], ["Sr", 0.5752, 0.9536, 0.5992], ["Sr", 0.4889, 0.2408, 0.5462], ["O", 0.9919, 0.9779, 0.8749], ["Sr", 0.6636, 0.7113, 0.5628], ["Sr", 0.5021, 0.3426, 0.7195], ["O", 0.7923, 0.9781, 0.9553], ["O", 0.1219, 0.1282, 0.6303], ["Sr", 0.3757, 0.7489, 0.8258], ["Sr", 0.0879, 0.306, 0.5984], ["Sr", 0.7614, 0.1761, 0.7373], ["Sr", 0.4228, 0.7312, 0.6546], ["O", 0.9045, 0.6166, 0.6501], ["O", 0.8004, 0.8718, 0.5745], ["O", 0.8039, 0.2835, 0.424], ["O", 0.1111, 0.8061, 0.5938], ["O", 0.3961, 0.1626, 0.4888], ["Sr", 0.6186, 0.2995, 0.8171], ["O", 0.7129, 0.7269, 0.4342], ["Sr", 0.4988, 0.9757, 0.5047]]}, "structure_after_r2scan": {"lattice_angstrom": [[11.361, 0.0, 0.0], [0.0, 11.361, 0.0], [0.0, 0.0, 36.947]], "sites_fractional": [["Ge", 0.9828, 0.9829, 0.3807], ["Ge", 0.2647, 0.2739, 0.3834], ["Ge", 0.0195, 0.52, 0.3876], ["Ge", 0.2381, 0.7376, 0.381], ["Ge", 0.5292, 0.0165, 0.3904], ["Ge", 0.7343, 0.2328, 0.383], ["Ge", 0.4878, 0.4868, 0.3806], ["Ge", 0.7687, 0.7775, 0.3907], ["Ge", 0.1216, 0.379, 0.3464], ["Ge", 0.3784, 0.1218, 0.3499], ["Ge", 0.1233, 0.8735, 0.3439], ["Ge", 0.3771, 0.6267, 0.3441], ["Ge", 0.6266, 0.3732, 0.3451], ["Ge", 0.8703, 0.1223, 0.3445], ["Ge", 0.631, 0.8791, 0.349], ["Ge", 0.8722, 0.6294, 0.351], ["Ge", 0.9992, 0.2502, 0.3079], ["Ge", 0.2528, 0.0019, 0.3084], ["Ge", 0.9962, 0.7456, 0.3078], ["Ge", 0.249, 0.5008, 0.307], ["Ge", 0.4986, 0.2471, 0.3081], ["Ge", 0.7481, 0.9981, 0.3066], ["Ge", 0.5043, 0.7546, 0.3083], ["Ge", 0.7532, 0.5025, 0.3089], ["Ge", 0.125, 0.125, 0.269], ["Ge", 0.375, 0.375, 0.269], ["Ge", 0.125, 0.625, 0.269], ["Ge", 0.375, 0.875, 0.269], ["Ge", 0.625, 0.125, 0.269], ["Ge", 0.875, 0.375, 0.269], ["Ge", 0.625, 0.625, 0.269], ["Ge", 0.875, 0.875, 0.269], ["Ge", 0.0, 0.0, 0.2306], ["Ge", 0.25, 0.25, 0.2306], ["Ge", 0.0, 0.5, 0.2306], ["Ge", 0.25, 0.75, 0.2306], ["Ge", 0.5, 0.0, 0.2306], ["Ge", 0.75, 0.25, 0.2306], ["Ge", 0.5, 0.5, 0.2306], ["Ge", 0.75, 0.75, 0.2306], ["Ge", 0.125, 0.375, 0.1922], ["Ge", 0.375, 0.125, 0.1922], ["Ge", 0.125, 0.875, 0.1922], ["Ge", 0.375, 0.625, 0.1922], ["Ge", 0.625, 0.375, 0.1922], ["Ge", 0.875, 0.125, 0.1922], ["Ge", 0.625, 0.875, 0.1922], ["Ge", 0.875, 0.625, 0.1922], ["Ge", 0.0, 0.25, 0.1537], ["Ge", 0.25, 0.0, 0.1537], ["Ge", 0.0, 0.75, 0.1537], ["Ge", 0.25, 0.5, 0.1537], ["Ge", 0.5, 0.25, 0.1537], ["Ge", 0.75, 0.0, 0.1537], ["Ge", 0.5, 0.75, 0.1537], ["Ge", 0.75, 0.5, 0.1537], ["Ge", 0.125, 0.125, 0.1153], ["Ge", 0.375, 0.375, 0.1153], ["Ge", 0.125, 0.625, 0.1153], ["Ge", 0.375, 0.875, 0.1153], ["Ge", 0.625, 0.125, 0.1153], ["Ge", 0.875, 0.375, 0.1153], ["Ge", 0.625, 0.625, 0.1153], ["Ge", 0.875, 0.875, 0.1153], ["Ge", 0.0004, 0.9983, 0.076], ["Ge", 0.2522, 0.2504, 0.075], ["Ge", 0.0022, 0.4999, 0.0766], ["Ge", 0.2485, 0.7504, 0.0771], ["Ge", 0.5019, 0.9995, 0.0764], ["Ge", 0.749, 0.2479, 0.0777], ["Ge", 0.4967, 0.5007, 0.0762], ["Ge", 0.7487, 0.7534, 0.0756], ["Ge", 0.1278, 0.3786, 0.0361], ["Ge", 0.3813, 0.1234, 0.0366], ["Ge", 0.1261, 0.8731, 0.0372], ["Ge", 0.3724, 0.629, 0.0377], ["Ge", 0.6181, 0.3666, 0.0397], ["Ge", 0.8714, 0.123, 0.0386], ["Ge", 0.6214, 0.8763, 0.0353], ["Ge", 0.8781, 0.6284, 0.0387], ["Ge", 0.9764, 0.2665, 0.0015], ["Ge", 0.2709, 0.9803, 0.0], ["Ge", 0.0195, 0.7313, 0.9978], ["Ge", 0.2339, 0.5282, 0.9971], ["Ge", 0.5237, 0.2293, 0.9957], ["Ge", 0.7323, 0.0217, 0.9976], ["Ge", 0.4738, 0.7683, 0.9974], ["Ge", 0.761, 0.4804, 0.0072], ["Sr", 0.0787, 0.6318, 0.7926], ["O", 0.7351, 0.6811, 0.7227], ["O", 0.8632, 0.2824, 0.8774], ["O", 0.4854, 0.7651, 0.5248], ["Sr", 0.9598, 0.7205, 0.7061], ["Sr", 0.1576, 0.6463, 0.4626], ["O", 0.5752, 0.7823, 0.806], ["O", 0.5573, 0.4665, 0.772], ["Sr", 0.641, 0.27, 0.6361], ["O", 0.9645, 0.784, 0.9565], ["Sr", 0.7868, 0.8027, 0.7765], ["O", 0.2098, 0.0386, 0.7142], ["Sr", 0.5071, 0.4988, 0.9371], ["O", 0.4105, 0.2431, 0.8168], ["O", 0.6378, 0.098, 0.534], ["O", 0.4253, 0.2395, 0.6577], ["Sr", 0.4109, 0.558, 0.5426], ["O", 0.02, 0.8257, 0.7681], ["O", 0.1837, 0.9646, 0.4914], ["O", 0.4455, 0.8342, 0.7115], ["Sr", 0.8317, 0.5998, 0.4696], ["Sr", 0.7384, 0.7413, 0.9499], ["Sr", 0.9028, 0.119, 0.6504], ["Sr", 0.3368, 0.4318, 0.7972], ["Sr", 0.738, 0.4025, 0.5531], ["Sr", 0.9135, 0.4477, 0.8393], ["Sr", 0.9811, 0.715, 0.8906], ["O", 0.0059, 0.5176, 0.7333], ["O", 0.3136, 0.6295, 0.596], ["O", 0.7791, 0.0172, 0.7723], ["O", 0.1336, 0.6275, 0.3959], ["O", 0.6421, 0.1237, 0.8509], ["O", 0.4432, 0.538, 0.6833], ["O", 0.2445, 0.2881, 0.8946], ["O", 0.8033, 0.5906, 0.5355], ["Sr", 0.9844, 0.9402, 0.4718], ["O", 0.5271, 0.7077, 0.9577], ["O", 0.8331, 0.6136, 0.8082], ["Sr", 0.1032, 0.9285, 0.8244], ["O", 0.5305, 0.532, 0.423], ["Sr", 0.2705, 0.0226, 0.4368], ["O", 0.629, 0.1327, 0.4049], ["O", 0.1563, 0.7242, 0.8494], ["O", 0.2948, 0.6406, 0.7715], ["O", 0.6779, 0.0579, 0.6436], ["Sr", 0.3164, 0.1298, 0.6116], ["Sr", 0.4404, 0.2399, 0.8792], ["O", 0.3722, 0.8762, 0.9819], ["O", 0.5586, 0.409, 0.589], ["Sr", 0.8298, 0.0841, 0.5546], ["Sr", 0.7985, 0.8385, 0.6388], ["Sr", 0.2982, 0.1347, 0.7731], ["O", 0.2627, 0.3384, 0.741], ["O", 0.6028, 0.3634, 0.5024], ["O", 0.1736, 0.7258, 0.682], ["O", 0.6382, 0.1344, 0.9786], ["O", 0.0514, 0.0484, 0.418], ["Sr", 0.6934, 0.1963, 0.4737], ["O", 0.7794, 0.6452, 0.8962], ["Sr", 0.0001, 0.2516, 0.4427], ["Sr", 0.518, 0.6727, 0.7462], ["O", 0.381, 0.3757, 0.3938], ["Sr", 0.1447, 0.9248, 0.6512], ["O", 0.5116, 0.455, 0.8709], ["O", 0.854, 0.2629, 0.5973], ["O", 0.3688, 0.9329, 0.6292], ["Sr", 0.2307, 0.1392, 0.522], ["O", 0.5354, 0.1454, 0.7428], ["Sr", 0.5599, 0.0093, 0.7974], ["Sr", 0.7652, 0.1154, 0.9025], ["Sr", 0.2909, 0.8375, 0.567], ["O", 0.9459, 0.9284, 0.6785], ["Sr", 0.2568, 0.8421, 0.7377], ["O", 0.1403, 0.4227, 0.6498], ["O", 0.0137, 0.2194, 0.9579], ["O", 0.904, 0.1409, 0.4939], ["Sr", 0.6701, 0.5852, 0.6658], ["Sr", 0.4767, 0.7105, 0.4537], ["O", 0.8835, 0.8822, 0.4039], ["Sr", 0.2092, 0.4992, 0.8832], ["Sr", 0.0446, 0.3217, 0.7648], ["O", 0.293, 0.4795, 0.9562], ["O", 0.1207, 0.6242, 0.9816], ["O", 0.1191, 0.4237, 0.8214], ["O", 0.3063, 0.9373, 0.7996], ["Sr", 0.0799, 0.2218, 0.8631], ["O", 0.871, 0.3788, 0.99], ["O", 0.9635, 0.2204, 0.7062], ["Sr", 0.8514, 0.1263, 0.8218], ["Sr", 0.4203, 0.3754, 0.4606], ["Sr", 0.1889, 0.2294, 0.6862], ["O", 0.9933, 0.4841, 0.4334], ["O", 0.2097, 0.0459, 0.9621], ["Sr", 0.4835, 0.0264, 0.6889], ["Sr", 0.948, 0.7479, 0.5515], ["Sr", 0.7723, 0.4972, 0.7544], ["O", 0.608, 0.7516, 0.6241], ["O", 0.2151, 0.2424, 0.427], ["Sr", 0.862, 0.4339, 0.9248], ["O", 0.3345, 0.5572, 0.484], ["Sr", 0.2392, 0.2612, 0.9556], ["Sr", 0.6523, 0.6251, 0.8453], ["O", 0.7128, 0.3749, 0.6903], ["O", 0.4856, 0.9552, 0.4317], ["Sr", 0.2309, 0.537, 0.711], ["O", 0.0688, 0.1298, 0.7991], ["Sr", 0.001, 0.0202, 0.7377], ["O", 0.7066, 0.5261, 0.9654], ["O", 0.274, 0.2985, 0.57], ["Sr", 0.1136, 0.634, 0.6262], ["O", 0.0164, 0.5149, 0.8942], ["O", 0.3836, 0.0378, 0.5569], ["O", 0.4677, 0.2839, 0.9549], ["O", 0.8204, 0.3104, 0.7873], ["O", 0.2844, 0.7861, 0.4237], ["Sr", 0.3707, 0.4343, 0.6254], ["Sr", 0.0105, 0.0001, 0.9426], ["Sr", 0.9333, 0.4251, 0.6773], ["O", 0.9829, 0.7333, 0.488], ["Sr", 0.5666, 0.9602, 0.5962], ["Sr", 0.4857, 0.2467, 0.5439], ["O", 0.9682, 0.02, 0.8786], ["Sr", 0.6559, 0.7142, 0.5614], ["Sr", 0.4867, 0.3486, 0.7173], ["O", 0.7904, 0.9703, 0.9566], ["O", 0.1092, 0.1367, 0.6287], ["Sr", 0.3583, 0.7598, 0.8243], ["Sr", 0.0766, 0.3135, 0.5965], ["Sr", 0.7465, 0.1896, 0.7337], ["Sr", 0.4095, 0.7377, 0.6531], ["O", 0.8894, 0.6258, 0.6493], ["O", 0.7898, 0.8774, 0.5727], ["O", 0.8041, 0.2841, 0.4216], ["O", 0.0983, 0.8147, 0.593], ["O", 0.3968, 0.1714, 0.4859], ["Sr", 0.6087, 0.3187, 0.8166], ["O", 0.7116, 0.7331, 0.432], ["Sr", 0.4876, 0.981, 0.503]]}, "definitions": "The barrier for holes is the channel's valence edge less the insulator's, and that for electrons is the insulator's conduction edge less the channel's. By our own rule, the glass's valence edge passes over one filled level for every 20 anions, which in oxides usually puts it 0.2 to 0.7 eV under the highest, and with nitrogen can put it further. Its conduction edge passes over up to as many empty levels that are spread over fewer than ten atoms.", "run_times": ["r²SCAN and HSE06 on the channel's crystal in our DFT code (8 atoms): 44 s on 16 vCPUs (Intel Xeon).", "melt, quench and vibrations of the glass with PET-MAD, 6 runs (100 atoms): 852 to 1,405 s each on 4 vCPUs (AMD EPYC, Intel Xeon).", "r²SCAN relaxation of the glass in our DFT code, 6 runs (100 atoms): 129 to 1,080 s each on 16 vCPUs (AMD EPYC, Intel Xeon).", "levels of the glass in our DFT code, once with HSE06 and twice with dielectric-dependent PBE0, 6 runs (100 atoms): 289 to 394 s each on 16 vCPUs (AMD EPYC, Intel Xeon).", "melt and quench of the insulator on the channel with PET-MAD, 10 runs (226 atoms): 949 to 1,374 s each on 16 vCPUs (AMD EPYC).", "r²SCAN relaxation of the stack in our DFT code, 10 runs (226 atoms): 294 to 856 s each on 16 vCPUs (AMD EPYC, Intel Xeon)."]}